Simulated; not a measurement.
{"reaction": "SbHCl2 → SbCl2 + H", "what": "Loss of H from dichlorohydridoantimony as a radical, in the gas", "about": "Each species is calculated as one uncharged molecule in vacuum, in its lowest form found, whatever its form in a real solid, liquid or vapour. Molecules are chosen to fill series, and some have never been made.", "series": ["Loss of H from MHCl2 as a radical, in the gas", "Loss of X from SbCl2X as a radical, in the gas", "Loss of H from SbHZ2 as a radical, in the gas"], "method": {"program": "Our DFT code, in Gaussian basis sets, with all electrons and scalar relativity (X2C).", "structures": "Shapes, conformers and spins were searched with the learned potential OrbMol-v2. The lowest few of each spin were then relaxed in PBE0-D3(BJ), which also gave the harmonic vibrations. That used x2c-TZVPPall on C and H, and the energies' basis on other atoms.", "energies": "Single points on those structures, each with a search for lower electronic states, in x2c-TZVPPall (quadruple zeta from K on) with added diffuse functions, and with no counterpoise correction. Open shells are unrestricted, and so is a singlet where that lowers it. Each species has the spin that is lowest in ωB97M-V, which is the main method. ωB97M(2) is a double hybrid.", "CCSD(T)": "On restricted Hartree–Fock orbitals, in x2c-TZVPPall, plus MP2's change on going to x2c-QZVPPall with added diffuse functions. Hf to Hg instead have cc-pwCVTZ-PP and cc-pwCVQZ-PP, with core potentials. The valence is correlated, with any shells just under it, and the rest is frozen. It isn't extrapolated to a complete basis.", "ωB97M-V in PySCF": "A repeat in a second code, PySCF, on the same structures, in def2-TZVPPD, which has core potentials beyond Kr and otherwise no relativity.", "thermal_terms": "An ideal gas at 1 bar, of rigid rotors with PBE0-D3(BJ)'s unscaled harmonic vibrations. The entropy of modes under about 100 cm⁻¹ is damped by Grimme's formula. Only one conformer counts, so entropies and free energies of floppy molecules are rough. All the methods share these terms, and the spin–orbit shift.", "charges_and_bond_orders": "Intrinsic charges and spin populations come from our DFT code's own form of intrinsic atomic orbitals, and bond orders are Wiberg–Mayer indices in similar orbitals.", "spin_orbit_coupling": "Its shift is that of self-consistent two-component PBE0, in a triple-zeta basis with spin–orbit core potentials on heavy atoms. A light degenerate radical has its first-order lowering instead, and a free F, Cl or Br atom has its hydride's shift plus that lowering (an atom's from our DFT code's built-in PBE atom)."}, "check_against_measurements": "On 36 measured main-group bond enthalpies (nearly all to H, halogens or alkyls, and none of them to Ga or In), ωB97M-V is off by a mean of 10 kJ/mol (3.1%), and passes the marks that were set beforehand. Its changes between like molecules are 18% off, and 40 of the 40 clear ones have the right sign. The other methods' mean errors are PBE0-D3(BJ) 4.7% on 39, r²SCAN-D4 5.4% on 39, ωB97M(2) 3.3%, CCSD(T) 3.3% on 38. Cases that the two ωB97M functionals were probably fitted to don't count for those.", "check_of_the_search": "Of 139 random reactions that were searched again, with 2.5 times the effort and other random starts, 0 of 263 species and 2 of 32 saddles came out over 4 kJ/mol lower. The largest fall in a barrier was 41 kJ/mol (13%). The reaction enthalpies moved by a mean of 0.1 kJ/mol (0.04%). That leaves out 1 whose repeat hadn't ended.", "products_less_reactants": {"enthalpy_at_298_K_kJ_per_mol": {"ωB97M-V": 255.2, "PBE0-D3(BJ)": 248.2, "r²SCAN-D4": 249.9, "ωB97M(2)": 258.6, "CCSD(T)": 258.8, "ωB97M-V in PySCF": 254.8}, "agreement": "The 6 values agree on its sign. They span 11 kJ/mol, or 4% of ωB97M-V's.", "its_parts_kJ_per_mol": {"ωB97M-V electronic energy": 270.1, "spin–orbit shift": -1.2, "PBE0-D3(BJ) zero-point energy": -19.1, "heating to 298 K": 5.4}, "PBE0-D3(BJ)_entropy_at_298_K_J_per_mol_K": 111, "ωB97M-V_Gibbs_energy_at_1_bar_kJ_per_mol": {"298 K": 222, "500 K": 199, "700 K": 176}, "D3(BJ)_dispersion's_part_of_PBE0's_value_kJ_per_mol": 1.9}, "the_broken_bond_in_PBE0-D3(BJ)": {"ligand": "H", "distances_Å": {"Sb–H": 1.717}, "bond_order": 0.94, "relaxed_force_constant_N_per_m": 220, "ligand's_intrinsic_charge_e": -0.1, "ligand's_Bader_charge_e": -0.32, "electronic_energy_to_part_the_unrelaxed_fragments_kJ_per_mol": 262, "their_relaxation_afterwards_kJ_per_mol": {"the rest": 0, "the ligand": 0}}, "ceilings_on_the_rate": {"method": "A rough ceiling, as no path was searched: the equilibrium constant, times the rate at which the two products would rejoin if every collision of hard spheres 5 Å across did so, and at most kT/h. A barrier to rejoining, a change of spin or the need to line up makes the real rate lower, perhaps by powers of ten. It's the forward rate alone, in the high-pressure limit, so a small molecule at a reactor's pressure can be far slower, and a surface far faster. The rates aren't checked against measurements, and an error of 10 kJ/mol changes one 8-fold at 300 °C. The methods share their entropies, whose error can be tenfold too, and isn't in the spread.", "200 °C": {"log10_of_the_rate_per_s": {"ωB97M-V": -11.8, "PBE0-D3(BJ)": -11.0, "r²SCAN-D4": -11.2, "ωB97M(2)": -12.1, "CCSD(T)": -12.1}, "spread_across_methods_in_powers_of_ten": 1.2, "in_ωB97M-V": {"set_by": "the products' parting", "ΔH_kJ_per_mol": 257, "log10_of_the_prefactor_of_exp(−ΔH/RT)_per_s": 16.6}}, "300 °C": {"log10_of_the_rate_per_s": {"ωB97M-V": -6.8, "PBE0-D3(BJ)": -6.2, "r²SCAN-D4": -6.4, "ωB97M(2)": -7.1, "CCSD(T)": -7.2}, "spread_across_methods_in_powers_of_ten": 1.0, "in_ωB97M-V": {"set_by": "the products' parting", "ΔH_kJ_per_mol": 258, "log10_of_the_prefactor_of_exp(−ΔH/RT)_per_s": 16.6}}, "400 °C": {"log10_of_the_rate_per_s": {"ωB97M-V": -3.4, "PBE0-D3(BJ)": -2.8, "r²SCAN-D4": -3.0, "ωB97M(2)": -3.6, "CCSD(T)": -3.7}, "spread_across_methods_in_powers_of_ten": 0.8, "in_ωB97M-V": {"set_by": "the products' parting", "ΔH_kJ_per_mol": 258, "log10_of_the_prefactor_of_exp(−ΔH/RT)_per_s": 16.6}}}, "species": [{"species": "SbHCl2", "name": "dichlorohydridoantimony", "formula": "HCl2Sb", "spin": "singlet", "starts_relaxed": {"by the learned potential": 16, "by DFT, until clearly higher": 3}, "in_PBE0-D3(BJ)": {"bonds_to_the_centre": [{"ligand": "H", "count": 1, "distances_Å": {"Sb–H": 1.717}, "bond_order": 0.94, "relaxed_force_constant_N_per_m": 220, "ligand's_intrinsic_charge_e": -0.1}, {"ligand": "Cl", "count": 2, "distances_Å": {"Sb–Cl": 2.344}, "bond_order": 0.86, "relaxed_force_constant_N_per_m": 216, "ligand's_intrinsic_charge_e": -0.37}], "angles_degrees": {"Cl–Sb–Cl": [99], "Cl–Sb–H": [93]}, "centre's_charge_e": {"intrinsic": 0.84, "Bader": 1.42}, "dipole_moment_D": 2.61, "highest_filled_level_eV": -8.0, "orbital_gap_eV": 6.11, "zero_point_energy_kJ_per_mol": 24.3, "entropy_at_298_K_J_per_mol_K": 314, "strongest_harmonic_infrared_bands_[cm⁻¹,km/mol]": [[124, 2], [359, 77], [374, 32], [630, 25], [1938, 147]], "atoms_Å": "Sb 0.000 0.000 0.000; H 1.474 -0.772 -0.425; Cl 1.044 2.069 0.346; Cl 0.071 -0.811 2.198"}}, {"species": "SbCl2", "name": "antimony dichloride", "formula": "Cl2Sb", "spin": "doublet", "⟨S²⟩_in_ωB97M-V": 0.754, "starts_relaxed": {"by the learned potential": 8, "by DFT, until clearly higher": 3}, "in_PBE0-D3(BJ)": {"bonds_to_the_centre": [{"ligand": "Cl", "count": 2, "distances_Å": {"Sb–Cl": 2.336}, "bond_order": 0.94, "relaxed_force_constant_N_per_m": 220, "ligand's_intrinsic_charge_e": -0.35}], "angles_degrees": {"Cl–Sb–Cl": [98]}, "centre's_charge_e": {"intrinsic": 0.7, "Bader": 1.08}, "centre's_intrinsic_spin_population": 0.9, "dipole_moment_D": 2.43, "highest_filled_level_eV": -6.36, "orbital_gap_eV": 3.0, "zero_point_energy_kJ_per_mol": 5.2, "entropy_at_298_K_J_per_mol_K": 310, "strongest_harmonic_infrared_bands_[cm⁻¹,km/mol]": [[126, 2], [361, 79], [379, 32]], "atoms_Å": "Sb 0.000 0.000 0.000; Cl 1.176 -1.853 0.801; Cl -2.117 -0.566 0.812"}}, {"species": "H", "name": "hydrogen atom", "formula": "H", "smiles": "[H]", "spin": "doublet", "⟨S²⟩_in_ωB97M-V": 0.75}], "run_times": ["search over shapes, conformers and spins, with the learned potential OrbMol-v2, 2 runs (3 to 4 atoms): 16 to 20 s each on 4 vCPUs (AMD EPYC).", "PBE0-D3(BJ) relaxations and vibrations, in our DFT code, 3 runs (1 to 4 atoms): 4 to 177 s each on 4 vCPUs (AMD EPYC, Intel Xeon).", "single points in four functionals, with PBE0's charges and bond orders, in our DFT code, 3 runs (1 to 4 atoms): 7 to 39 s each on 4 vCPUs (AMD EPYC, Intel Xeon).", "PBE0 single points without and with spin–orbit coupling, in our DFT code, 3 runs (1 to 4 atoms): 3 to 18 s each on 4 vCPUs (AMD EPYC).", "CCSD(T) in a triple-zeta basis, and MP2 in a quadruple-zeta one, in our DFT code, 2 runs (3 to 4 atoms): 13 to 17 s each on 8 vCPUs (AMD EPYC).", "CCSD(T) in a triple-zeta basis, and MP2 in a quadruple-zeta one, in our DFT code (1 atoms): 2 s on 4 vCPUs (AMD EPYC).", "PBE0-D3(BJ) single points of the two unrelaxed fragments, in our DFT code (3 atoms): 6 s on 4 vCPUs (AMD EPYC)."]}